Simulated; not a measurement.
{"conductor": "Ru (hcp)", "boundary": "(32-53) twin boundary", "disorientation_deg": 43, "series": ["The resistance of grain boundaries in Ru (hcp): twins by 180° about the boundary's normal", "The resistance of the (32-53) twin boundary in hcp conductors"], "method": "Landauer transmission at zero bias between two semi-infinite perfect crystals, from plane-wave PAW DFT in our DFT code, in r²SCAN, PBEsol and LAK (the meta-GGA of Lebeda, Aschebrock and Kümmel), all on one structure. The junction's potential comes from a slab of 196 atoms, with about 15 Å or more of each crystal, k-points that span 38 Å or more, a Gaussian smearing of 0.1 eV and no search for lower electronic states. Each crystal's potential comes from a bulk run of its own. The plane waves fade out smoothly around 450 eV in r²SCAN, 360 eV in PBEsol and 570 eV in LAK. The conductance per area, G, is averaged over the electrons' energies at 300 K, with the atoms at rest, and is summed over 265 inequivalent k-points in r²SCAN, which the program refined. With G₁ and G₂ the perfect crystals' ballistic conductances, the specific resistance is 1/G − (1/G₁ + 1/G₂)/2, a formula that takes the arriving electrons' directions to be randomised. 1 fΩ m² is 10⁻¹⁵ Ω m². In r²SCAN, PBEsol and LAK we left out the program's second self-consistent run, at 300 K and on refined k-points.", "structure_found_by": "The clean boundary is flat, ordered and at 0 K. 2,416 trials on interatomic potentials, ranked by the learned potential PET-MAD, proposed its forms. r²SCAN relaxed the best in a periodic bicrystal, whose boundaries are about 13 Å apart, and this is the lowest that ended soundly, or the simplest that ties with it. It was then set between two perfect crystals at r²SCAN's lattice, which were held at the offset of that bicrystal's grains, and r²SCAN relaxed the 19 Å between them again, in a slab with about 7 Å or more of each.", "tests": "On 15 ordered grain boundaries in 11 conductors, 25 Å of each crystal in the slab changed the resistance by at most 0.5%. Relaxing a region about 10 Å thicker around each of those boundaries changed its resistance by at most 2%. As a second code, SIESTA with TBtrans repeated 200 of our smaller ordered boundaries in PBEsol, on the same structures and by the same formula. Of those, 95 had a guest, and 183 were drawn at random. It gave no result on 2 more. Our DFT code's whole resistance differed from SIESTA's by a median 1.3%, and by at most 20%.", "lab_check": "This method missed its lab check. As a share of what measured polycrystals show for each boundary crossed, which is itself uncertain by up to twofold, the median resistance of clean coincidence boundaries was about 90% in Al, 20% in Cu and 20% in Ni. Against less certain measurements it was about 50% in Au and 80% in Mo. Aluminium's coherent twin resisted 9 times as much as in its one measurement, in each of two programs. Earlier studies by this method missed too, as real boundaries in bulk metals resisted more than the calculated ones.", "results": {"r²SCAN": {"specific_resistance_fOhm_m2": 0.669, "conductance_per_fOhm_m2": 0.7708, "perfect_crystal's_ballistic_conductance_per_fOhm_m2": 1.59, "percent_of_channels_reflected": 51.5, "program's_estimate_of_the_k_sum's_error_in_the_conductance_percent": 0.9}, "PBEsol": {"specific_resistance_fOhm_m2": 0.67, "conductance_per_fOhm_m2": 0.7683, "perfect_crystal's_ballistic_conductance_per_fOhm_m2": 1.58, "percent_of_channels_reflected": 51.5, "program's_estimate_of_the_k_sum's_error_in_the_conductance_percent": 0.9}, "LAK": {"specific_resistance_fOhm_m2": 0.674, "conductance_per_fOhm_m2": 0.7682, "perfect_crystal's_ballistic_conductance_per_fOhm_m2": 1.59, "percent_of_channels_reflected": 51.8, "program's_estimate_of_the_k_sum's_error_in_the_conductance_percent": 0.8}}, "range_across_methods_as_percent_of_their_mean": 0.8, "resistivity_that_one_such_boundary_across_a_line_every_10_nm_would_add_uOhm_cm": {"r²SCAN": 6.69, "PBEsol": 6.7, "LAK": 6.74}, "copper_calculated_likewise": {"boundary": "Σ5 (210)[001] symmetric tilt boundary", "specific_resistance_fOhm_m2": {"r²SCAN": 0.142, "PBEsol": 0.14, "LAK": 0.146}, "this_boundary's_over_that": {"r²SCAN": 4.7, "PBEsol": 4.8, "LAK": 4.6}}, "the_boundary": {"about": "In r²SCAN, for the clean boundary in the periodic bicrystal. A bond joins atoms within 3.24 Å. An atom is disturbed if its neighbours lie, as a root mean square, over a tenth of the shortest bond from their places in either grain.", "lattice_constants_A": [2.704, 2.704, 4.262], "energy_J_m2": 2.134, "excess_volume_A3_per_A2": 0.25, "repeat's_area_A2": 53.7, "the_boundary's_plane_is": "no mirror or glide plane", "disturbed_atoms_per_nm2": 35.4, "net_bonds_missing_per_nm2": 9.3, "shortest_distances_A": {"bicrystal": {"Ru–Ru": 2.42}, "bulk": {"Ru–Ru": 2.64}}}, "its_electrons": {"method": "r²SCAN", "percent_reflected_at_0.15_eV_below_the_Fermi_level_at_it_and_0.15_eV_above": [52, 52, 51], "least_and_most_Bader_charge_e": {"between_the_crystals": {"Ru": [-0.03, 0.02]}, "in_the_lower_crystal": {"Ru": 0.0}}}, "structure": {"repeat_in_the_plane_A": [[5.0477, 0.0, 0.0], [-0.0224, 10.6407, 0.0]], "lower_crystal": {"fills_the_heights_below_A": 3.126, "vectors_A": [[5.0477, 0.0, 0.0], [-0.0224, 10.6407, 0.0], [2.1729, -4.1185, 0.5025]], "atoms_A": [["Ru", 1.365, 7.656, 6.434], ["Ru", 0.29, 5.425, 7.356]]}, "atoms_between_A": [["Ru", 3.167, 6.457, 3.338], ["Ru", 3.535, 0.442, 3.421], ["Ru", 0.294, 2.33, 3.832], ["Ru", 0.646, 6.977, 3.927], ["Ru", 2.441, 8.858, 4.354], ["Ru", 2.818, 2.847, 4.416], ["Ru", 4.619, 4.749, 4.835], ["Ru", 4.965, 9.374, 4.94], ["Ru", 1.737, 0.611, 5.353], ["Ru", 2.094, 5.267, 5.429], ["Ru", 3.894, 7.159, 5.855], ["Ru", 4.258, 1.121, 5.919], ["Ru", 1.016, 3.022, 6.323], ["Ru", 1.369, 7.671, 6.457], ["Ru", 3.543, 3.533, 6.901], ["Ru", 3.169, 9.543, 6.896], ["Ru", 0.29, 5.445, 7.338], ["Ru", 0.642, 10.061, 7.495], ["Ru", 2.45, 1.297, 7.824], ["Ru", 2.82, 5.964, 7.92], ["Ru", 4.953, 1.79, 8.382], ["Ru", 4.615, 7.842, 8.418], ["Ru", 1.744, 3.718, 8.778], ["Ru", 2.102, 8.368, 9.02], ["Ru", 4.268, 4.23, 9.402], ["Ru", 3.888, 10.233, 9.481], ["Ru", 1.029, 6.148, 9.852], ["Ru", 1.405, 0.081, 10.003], ["Ru", 3.173, 1.977, 10.31], ["Ru", 3.559, 6.639, 10.492], ["Ru", 0.634, 2.472, 10.722], ["Ru", 0.28, 8.527, 10.999], ["Ru", 2.431, 4.389, 11.262], ["Ru", 2.851, 9.085, 11.686], ["Ru", 4.988, 4.937, 11.84], ["Ru", 4.842, 0.289, 12.132], ["Ru", 1.735, 6.837, 12.432], ["Ru", 3.992, 2.731, 12.576], ["Ru", 1.497, 2.551, 12.981], ["Ru", 4.251, 7.051, 13.049], ["Ru", 2.354, 0.264, 13.531], ["Ru", 2.693, 4.834, 13.757], ["Ru", 0.468, 9.084, 13.954], ["Ru", 0.122, 4.278, 14.357], ["Ru", 2.918, 8.484, 14.628], ["Ru", 3.285, 2.434, 14.869], ["Ru", 1.125, 6.589, 15.067], ["Ru", 0.771, 1.958, 15.331], ["Ru", 4.056, 0.043, 15.592], ["Ru", 3.673, 6.114, 15.745], ["Ru", 1.496, 10.207, 16.157], ["Ru", 1.902, 4.185, 16.214], ["Ru", 4.761, 8.323, 16.569], ["Ru", 4.414, 3.687, 16.816], ["Ru", 2.217, 7.802, 17.164], ["Ru", 2.567, 1.76, 17.229], ["Ru", 0.423, 5.932, 17.666], ["Ru", 0.057, 1.253, 17.784], ["Ru", 3.295, 10.019, 18.114], ["Ru", 2.946, 5.413, 18.257], ["Ru", 0.774, 9.501, 18.711], ["Ru", 1.149, 3.5, 18.705], ["Ru", 4.017, 7.635, 19.141], ["Ru", 3.668, 2.986, 19.287], ["Ru", 1.864, 1.082, 19.685], ["Ru", 1.492, 7.118, 19.747], ["Ru", 4.744, 5.229, 20.17], ["Ru", 4.388, 0.574, 20.252], ["Ru", 2.566, 9.335, 20.663], ["Ru", 2.221, 4.713, 20.768], ["Ru", 0.421, 2.81, 21.186], ["Ru", 0.042, 8.82, 21.247], ["Ru", 3.294, 6.94, 21.674], ["Ru", 2.943, 2.293, 21.769], ["Ru", 1.135, 0.405, 22.184], ["Ru", 0.768, 6.42, 22.262]], "upper_crystal": {"fills_the_heights_above_A": 22.476, "vectors_A": [[-5.0477, 0.0, 0.0], [0.0224, -10.6407, 0.0], [-2.1729, 4.1185, 0.5025]], "atoms_A": [["Ru", 3.661, 2.985, 19.252], ["Ru", 4.736, 5.215, 20.173]]}}, "run_times": ["r²SCAN relaxation between two leads, in our DFT code (132 atoms): 22 s on one H200.", "r²SCAN transmission in our DFT code (196 atoms): 3,042 s on 32 vCPUs (AMD EPYC).", "PBEsol transmission in our DFT code (196 atoms): 2,757 s on 32 vCPUs (AMD EPYC).", "LAK transmission in our DFT code, in which at least one calculation stopped for want of memory (196 atoms): 905 s on 32 vCPUs (AMD EPYC 9755).", "LAK transmission in our DFT code (196 atoms): 285 s on one H100."]}